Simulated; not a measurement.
{"step": "Si2Cl6* → SiCl2SiCl3* + Cl*", "covered_by": "Cl*, 8 in the cell, or 6.8 a nm²", "face": "CoSi(100)", "about": "Part of a network of reactions for the thermal atomic layer deposition of CoSi on itself. The slab was cut from the crystal at rev-vdW-DF2's lattice (a = 4.419 Å), and is 7.5 Å thick, with its lowest 50% of atoms held and Co and Si outermost. In rev-vdW-DF2 it had the lowest surface energy, by only 1 to 3%, of 29 endings of 6 low-index faces that aren't polar, each in its smallest cell, at chemical potentials midway between those of the film's equilibria with its two neighbouring solids. In rev-vdW-DF2's tests of this slab with Cl, CO and an adatom, a finer k-mesh than the energies' moved an energy of adsorption by up to 0.008 eV (0.5%), a wider cell (where the site was the same) by 0.005 eV (0.3%), and more held layers by 0.01 eV (0.7%), where the percentages are of those energies' mean size. The clean slab has no moment in rev-vdW-DF2, but r²SCAN+rVV10 has a magnetic state that is 20 meV an atom lower, which isn't used.", "method": "Plane-wave PAW DFT in our DFT code. rev-vdW-DF2 made the structures and vibrations, from starts that learned potentials proposed, and r²SCAN+rVV10, optB88-vdW and RPBE are single points on those structures. optB88-vdW is close kin to rev-vdW-DF2, so their agreement shows little. RPBE has no dispersion, so it binds large fragments too weakly, to the slab and to each other. A star marks what is adsorbed. Energies are electronic, with no zero-point energy unless they say so. PET-MAD ran with D3 dispersion. The slab is Co48Si48, with its lowest 48 atoms held, in a cell of 1.17 nm² by 27.5 Å, with a dipole correction. Its k-mesh is 2×2 shifted for structures and 3×3 for energies, which are extrapolated from a Gaussian smearing of 0.2 eV. Each energy had a search for lower electronic states. rev-vdW-DF2's also tested for a magnet, and the other methods have spin only where it found one. In a bond or a structure the slab's atoms are marked (s) and the layer's (l), and z is from the slab's highest atom under the layer alone. Atoms count as bonded within 1.22 times the sum of their covalent radii plus 0.1 Å, and hollows of different stacking aren't told apart. Wavenumbers are with the slab held still, so by the reduced mass the stretch of a bond to one of its atoms is too low, by up to about half where that atom is much the lighter. The layer is held still too, so the stretch of a heavy atom's bond to one of its light atoms can be several times too low. The layer's copies are spectators, and whatever the equation names is added to them. Every structure has that same count, which stay whole on the slab but are arranged anew, and its energy is taken against the layer alone, as its own search arranged it, which needn't be the lowest way. What is added can squeeze the spectators into the rest of a small cell, which can cost more than on a wide face at this coverage. Only a metal atom that is added, bare or in a complex, may bond to spectators, and not if one of its ligands is their like. Any other bond to one counts as another species, and so as another step. Whether such a layer would form, or last at a process's temperature, isn't tested here. Each reactant and product is at its lowest found, in a cell of its own with the whole layer. But Si2Cl6* was sought by landing the free molecule, so a lower form may lie behind a barrier. A path may pass through such a form, and the values still count from the given one.", "the_layer_alone_in_rev-vdW-DF2": {"copies_by_their_bonds": {"Cl to 1 Co and 1 Si": 4, "Cl to 1 Co": 2, "Cl to 1 Si": 2}}, "search": "The learned potential PET-MAD began 18 scans and 40 guesses with the bonds half made, tried tops in 112 further arrangements of the spectators, and refined the lowest. DFT tried 3 of its lowest paths, and a lower one may exist. Moves between sites, of the spectators too, are taken to be faster than the step.", "known_errors": ["Against 15 barriers of small molecules on Ru, Rh, Ir and NiAl, derived from measurements (three are those of functionals that match molecular beams, one of them RPBE), the mean absolute error was 0.41 eV (46% of the mean size) in rev-vdW-DF2, 0.50 (55%) in r²SCAN+rVV10, 0.35 (39%) in optB88-vdW and 0.16 (18%) in RPBE. On average rev-vdW-DF2 put the 7 from the gas 0.56 eV (77%) too low, the 5 splittings on the surface 0.29 eV (31%) too low and the 3 recombinations 0.28 eV (22%) too high. In rev-vdW-DF2, 29 differences between them of over 0.2 eV (0.87 on average) were 58% off, and 86% had the right sign. So rev-vdW-DF2 missed our pass mark (0.2 eV and 25%, with differences under 50% off and 85% right in sign). RPBE met it. Trends between faces are barely tested. No measured case had a halogen, a precursor or a large ligand, or was on Mo or a silicide.", "That check is of clean faces. Among spectators only two values were checked, water's binding among O on Ru and CO's barrier to burning among O on Rh (with 0.44 of a layer, against the measured 0.5), and the mean absolute error was 0.18 eV (20% of the mean size) in rev-vdW-DF2, 0.33 (37%) in r²SCAN+rVV10, 0.18 (21%) in optB88-vdW and 0.27 (30%) in RPBE. These are too few for a pass.", "A lower arrangement may exist. A fragment that is no step's reactant has seldom had such a start.", "Of 161 random states and tops on covered faces, a search twice as long from another seed found one lower by over 0.1 eV for 29 (18%), by 1.12 eV at most, and only a higher one for 25. It found one for 1 of the 2 that had none.", "In 14 random cases with no spin in the narrower cells, VASP's r²SCAN+rVV10 gave the saddles' heights over their two ends within 0.008 eV of this program's on average (1.0% of their mean size), and 0.04 eV at worst."], "outcome": "The top is a saddle that was converged on DFT's forces, with a negative curvature along its mode. DFT relaxations from its two sides gave the structures before and after it. Those could stop at 0.05 eV/Å, so either may be a shelf and no true minimum.", "top_above_the_reactants_eV": {"covered": {"rev-vdW-DF2": 2.26, "r²SCAN+rVV10": 2.43, "optB88-vdW": 2.44, "RPBE": 3.99, "range": "1.73 eV, 62% of their mean size (0.18 eV without RPBE)"}, "clean": {"rev-vdW-DF2": 0.16, "r²SCAN+rVV10": 0.21, "optB88-vdW": 0.11, "RPBE": 0.09}}, "top_above_the_free_molecule_eV": {"covered": {"rev-vdW-DF2": 1.79, "r²SCAN+rVV10": 1.92, "optB88-vdW": 1.77, "RPBE": 4.37, "range": "2.60 eV, 106% of their mean size (0.15 eV without RPBE)", "signs": "agree"}, "clean": {"rev-vdW-DF2": -1.58, "r²SCAN+rVV10": -1.65, "optB88-vdW": -1.67, "RPBE": 0.23}}, "rise_of_the_top_from_the_clean_face_eV": {"rev-vdW-DF2": 3.38, "r²SCAN+rVV10": 3.57, "optB88-vdW": 3.43, "RPBE": 4.13, "range": "0.75 eV, 21% of their mean size (0.19 eV without RPBE)", "signs": "agree"}, "rates": {"about": "By transition-state theory, at kT/h over the highest in free energy of the top and the two sides, with no tunnelling, diffusion or count of equivalent paths. Where two fragments meet, a constant is per site, and is to be multiplied by both coverages. The adsorbate's atoms vibrate harmonically on a rigid slab, with imaginary modes and those under 50 cm⁻¹ raised to that, which understates the entropy of what is loosely bound. They leave out the layer's own vibrations and the entropy of its arrangements. The products apart have no energy here, so no rise to them is counted.", "°C": [200, 300, 400], "forward": {"rev-vdW-DF2_zero_point_change_to_the_top_eV": -0.01, "rev-vdW-DF2_prefactor_over_the_top_at_300_°C_per_s": "6.3e+10", "log10_rate_constant_per_s": {"rev-vdW-DF2": [-13.2, -9.0, -6.1], "r²SCAN+rVV10": [-15.0, -10.5, -7.3], "optB88-vdW": [-15.1, -10.6, -7.4], "RPBE": [-31.7, -24.2, -19.0], "range": [18.5, 15.2, 12.9], "range_without_RPBE": [1.9, 1.6, 1.3]}}, "from_the_gas": {"about": "Of an ideal gas that is trapped at every collision, and then either leaves or takes this step, on 15 sites a nm². It assumes a free way to where the path begins, which may be a ready hole in the layer, so the real chance may be orders of magnitude lower.", "collisions_per_site_and_s_at_10_Pa": [4900.0, 4500.0, 4100.0], "log10_chance_per_collision_if_the_way_in_is_free": {"rev-vdW-DF2": [-25.8, -22.3, -19.8], "r²SCAN+rVV10": [-27.2, -23.4, -20.7], "optB88-vdW": [-25.6, -22.1, -19.6], "RPBE": [-53.2, -44.9, -39.1], "range": [27.6, 22.8, 19.5], "range_without_RPBE": [1.6, 1.3, 1.1]}}}, "in_rev-vdW-DF2": {"apart": {"Si2Cl6*": "it lies clear of the slab"}, "along_the_path": {"before": {"eV_against_the_top_on_the_structures_mesh": -1.82, "parting_Si2–Cl4_Å": 2.04, "bonded": "Cl to 1 Co"}, "top": {"eV_against_the_top_on_the_structures_mesh": 0.0, "parting_Si2–Cl4_Å": 2.37, "bonded": "Si to 1 Co and 1 Si; Cl to 1 Co; Cl to 1 Si"}, "after": {"eV_against_the_top_on_the_structures_mesh": -0.38, "parting_Si2–Cl4_Å": 3.19, "bonded": "Si to 1 Co; Cl to 1 Co and 1 Si"}}, "at_the_top": {"bonds_to_the_slab_Å": {"Si2–Co(s)": [2.37], "Si2–Si(s)": [2.86], "Cl3–Co(s)": [2.37], "Cl4–Si(s)": [2.32]}, "own_bonds_Å": {"Cl1–Si2": 2.08, "Si2–Cl3": 2.19, "Si2–Cl4": 2.37, "Si2–Si5": 2.4, "Si5–Cl6": 2.05, "Si5–Cl7": 2.04, "Si5–Cl8": 2.06}, "bader_charge_e": -0.36, "bader_charges_e": {"Cl1": -0.7, "Si2": 1.52, "Cl3": -0.59, "Cl4": -0.63, "Si5": 2.15, "Cl6": -0.7, "Cl7": -0.7, "Cl8": -0.71}, "work_function_eV": {"the_layer_alone": 6.11, "with_it": 6.07}, "wavenumbers_cm-1": "23i 34 38 59 88 96 107 114 124 141 148 157 177 186 194 206 234 272 350 387 494 520 557 571", "to_the_nearest_spectators_Å": ["Cl4–Cl(l) 2.99", "Cl3–Cl(l) 3.09", "Cl1–Cl(l) 3.13"], "structure_Å": "Cl1 0.00 0.00 2.86; Si2 0.25 1.94 2.15; Cl3 2.41 2.29 2.04; Cl4 -2.03 2.13 1.53; Si5 -0.10 2.99 4.28; Cl6 -2.00 2.49 4.87; Cl7 0.18 4.98 4.63; Cl8 1.27 2.02 5.48; Si(s) -0.86 3.18 -0.18; Co(s) 1.22 2.13 0.00; Cl(l) -4.89 2.95 1.81; Cl(l) 4.76 4.24 1.64; Cl(l) 2.67 -1.04 1.60"}}, "notes": ["Si2Cl6* is bound differently on the clean face (Cl to 1 Co (×3); Si to 1 Co), so the two faces' values are of unlike states.", "In RPBE the reactant lies above the free molecule at this structure, so barriers and rates from that state mean little there."], "doubts": ["Some of these results are doubtful; see the notes after them."], "notes_on_the_results": {"doubts": ["In rev-vdW-DF2 2 of 5 starts of Si2Cl6* on the clean face didn't stay as they were. The lowest of those became SiCl2SiCl3* + Cl*, 0.03 eV above the given state, which may be short-lived."]}, "run_times": ["a search for a fragment's layers with the learned potential PET-MAD (114 atoms): 3,923 s on 16 vCPUs (AMD EPYC).", "anneals by molecular dynamics, and relaxations with a learned potential, and not DFT (104 atoms): 164 s on one shared H100.", "relaxations with a learned potential, and not DFT (104 atoms): 1 s on one shared H100.", "rev-vdW-DF2 relaxation of a slab in our DFT code, 5 runs (104 atoms): 70 to 633 s each on 16 vCPUs (AMD EPYC, Intel Xeon).", "rev-vdW-DF2 single point on a slab in our DFT code, with a search for lower electronic states, 4 runs (104 to 112 atoms): 26 to 894 s each on 16 vCPUs (AMD EPYC, Intel Xeon).", "a search for a fragment's poses with the learned potential PET-MAD (104 atoms): 1,308 s on 16 vCPUs (AMD EPYC).", "a search for a step's saddles with the learned potential PET-MAD, 2 runs (104 to 112 atoms): 881 to 4,249 s each on 16 vCPUs (AMD EPYC).", "a search for a fragment's poses among spectators with the learned potential PET-MAD (112 atoms): 531 s on 16 vCPUs (AMD EPYC).", "rev-vdW-DF2 search for a saddle and its ends in our DFT code, with the learned potential PET-MAD choosing the steps (112 atoms): 3,382 s on 16 vCPUs (AMD EPYC).", "r²SCAN+rVV10 single point on a slab in our DFT code, with a search for lower electronic states, 2 runs (104 to 112 atoms): 163 to 178 s each on 16 vCPUs (AMD EPYC).", "optB88-vdW single point on a slab in our DFT code, with a search for lower electronic states, 2 runs (104 to 112 atoms): 53 to 67 s each on 16 vCPUs (AMD EPYC, Intel Xeon).", "RPBE single point on a slab in our DFT code, with a search for lower electronic states, 2 runs (104 to 112 atoms): 44 to 60 s each on 16 vCPUs (AMD EPYC).", "rev-vdW-DF2 force constants of an adsorbate by finite differences in our DFT code, 2 runs (112 atoms): 395 to 458 s each on 16 vCPUs (AMD EPYC)."]}